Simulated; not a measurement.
{"formula": "BaPrSn2S6", "space_group": "Pmc2_1", "property": "Bader charges", "method": {"name": "r²SCAN, with Bader's analysis of the density", "program": "our DFT code", "known_error": "In our tests on ten compounds of lanthanides with 4f in the core, our DFT code's charge on the lanthanide was 0.03 to 0.08 e higher than VASP's, and no other element's differed by more."}, "notes": ["Sites are numbered by element in the order of the structure's list, and are given only where an element's atoms differ by 0.05 e or more.", "A Bader charge is not an oxidation state: in a salt it's usually smaller, and in an alloy it also counts how the atoms share the space.", "Our own script averages the atoms' charges, and gives any maximum of the density on a bond between two like atoms of a non-metal or metalloid to those atoms.", "The values leave out spin–orbit coupling.", "The remaining notes are on the crystal's structure and ground state.", "Pr is calculated as trivalent, with its 4f electrons held in the core, so their moment and levels are left out. Its PAW file is pslibrary's, regenerated with an added f projector that was set by agreement with VASP.", "The ground state's values with spin–orbit coupling are our DFT code's without it, plus the changes that VASP finds in r²SCAN, since our DFT code can't add it with our PAW files that hold 4f electrons in the core."], "values": {"mean_charges_e": {"Ba": 1.51, "Pr": 1.98, "Sn": 1.51, "S": -1.09}, "charges_of_unlike_sites_e": {"Sn1": 1.14, "Sn2": 1.68, "Sn3": 1.6, "Sn4": 1.63, "S1": -1.04, "S2": -1.0, "S3": -0.92, "S4": -0.98, "S5": -1.17, "S6": -1.19, "S7": -1.07, "S8": -1.11, "S9": -1.04, "S10": -1.1, "S11": -1.18, "S12": -1.21}, "mean_basin_volumes_Å3": {"Ba": 25.7, "Pr": 19.4, "Sn": 17.7, "S": 27.6}}, "structure": {"cell": {"a": 4.037, "b": 20.239, "c": 12.05}, "sites": [["Ba", "2a", 0, 0.0796, 0], ["Ba", "2a", 0, 0.3639, 0.4368], ["Pr", "2a", 0, 0.1214, 0.365], ["Pr", "2a", 0, 0.4199, 0.0584], ["Sn", "2a", 0, 0.2514, 0.7757], ["Sn", "2b", 0.5, 0.0899, 0.6755], ["Sn", "2b", 0.5, 0.25, 0.1855], ["Sn", "2b", 0.5, 0.4231, 0.7349], ["S", "2a", 0, 0.015, 0.7403], ["S", "2a", 0, 0.1649, 0.6038], ["S", "2a", 0, 0.2584, 0.0655], ["S", "2a", 0, 0.4911, 0.7813], ["S", "2b", 0.5, 0.0423, 0.4796], ["S", "2b", 0.5, 0.1233, 0.1863], ["S", "2b", 0.5, 0.1592, 0.8472], ["S", "2b", 0.5, 0.2321, 0.3867], ["S", "2b", 0.5, 0.3176, 0.6357], ["S", "2b", 0.5, 0.3629, 0.915], ["S", "2b", 0.5, 0.3727, 0.2216], ["S", "2b", 0.5, 0.475, 0.5392]], "relaxed_in": "r²SCAN", "starting_structure": "a measured one from the Crystallography Open Database"}, "ground_state": {"method": "r²SCAN", "program": "our DFT code", "energy_above_hull_meV_per_atom": 0, "magnetic_order_without_4f_moments": "none"}, "notes_on_the_results": {"notes": ["The remaining notes are on the crystal's structure and ground state.", "At its size, the gap in r²SCAN is typically 20 to 40% too narrow, by our tests, and can be under half the real one."]}, "run_times": {"this_property": ["Our DFT code, r²SCAN single point with Bader charges (40 atoms, 40 k-points): 81 s on 16 vCPUs (AMD EPYC)."]}}